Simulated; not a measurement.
{"formula": "C8H16CuF6N4O4V", "space_group": "P2/c", "property": "altermagnetism and spin splitting", "method": {"name": "r²SCAN+rVV10", "program": "dft", "known_error": "Its classing of a given order agreed with a second analysis for all 137 antiferromagnets in our tests, so it is as sure as the calculated order and structure."}, "notes": ["These values belong to the calculated collinear order, which may well not be the real one, and another order would have others.", "The remaining notes are on the crystal's structure and ground state.", "Without a U, the gap in r²SCAN+rVV10 of a compound with moments on an open d shell can be several times too narrow.", "r²SCAN+rVV10 can choose the wrong magnetic order, or give one to a crystal that really has none."], "caution": "The crystal's structure or ground state is in some doubt; see the notes after the results.", "values": {"is_altermagnet": false, "largest_spin_moment_within_a_sphere_μB": 0.78}, "structure": {"cell": {"a": 8.31, "b": 9.718, "c": 9.62, "beta": 91.9}, "sites": [["N", "4g", 0.0016, 0.1007, 0.1016], ["N", "4g", 0.0036, 0.3974, 0.1002], ["H", "4g", 0.1626, 0.2955, 0.5305], ["H", "4g", 0.1694, 0.4773, 0.7081], ["H", "4g", 0.1851, 0.0084, 0.8116], ["H", "4g", 0.1877, 0.19, 0.9941], ["H", "4g", 0.371, 0.0689, 0.666], ["H", "4g", 0.3717, 0.3512, 0.9502], ["H", "4g", 0.3766, 0.1671, 0.545], ["H", "4g", 0.3803, 0.4709, 0.8478], ["Cu", "2e", 0, 0.2503, 0.25], ["V", "2f", 0.5, 0.2344, 0.25], ["C", "4g", 0.0893, 0.3865, 0.5152], ["C", "4g", 0.0931, 0.4891, 0.6155], ["C", "4g", 0.1014, 0.0047, 0.8952], ["C", "4g", 0.1029, 0.1058, 0.9968], ["O", "4g", 0.3024, 0.131, 0.6115], ["O", "4g", 0.3041, 0.4117, 0.8936], ["F", "2f", 0.5, 0.0423, 0.25], ["F", "2f", 0.5, 0.425, 0.25], ["F", "4g", 0.2786, 0.2359, 0.266], ["F", "4g", 0.4679, 0.2304, 0.0614]], "relaxed_in": "r²SCAN+rVV10", "starting_structure": "a measured one from the Crystallography Open Database"}, "ground_state": {"method": "r²SCAN+rVV10", "program": "dft", "energy_above_hull_meV_per_atom": 207, "magnetic_order": "antiferromagnetic", "kind_of_order_is_decided_in_this_method": false}, "notes_on_the_results": {"notes": ["In the calculated order, spins are opposed in all of the Cu–V pairs at 4.16 Å. The real crystal's pattern can be another.", "It isn't an altermagnet, since an inversion takes one spin's atoms to the other's, which makes the two spins' bands the same at every k-point. None of the orders that were searched is one.", "The remaining notes are on the crystal's structure and ground state.", "The crystal's relaxation began in space group P4/nbm with 80 atoms in the primitive cell, and didn't keep that symmetry.", "The magnetic order is undecided, since the lowest states are too close to rank with confidence."]}}